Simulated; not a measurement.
{"formula": "LiBa4Sb3O12", "space_group": "Im-3m", "property": "band gap", "method": {"name": "HSE06, without phonons or spin–orbit coupling, but for the values that name the coupling", "program": "dft", "known_error": "In our tests on 31 oxides and halides of Zn, Cd, Ga, In, Ge, Sn or Sb, HSE06's gap was nearly always narrower than the measured one, by 0.55 eV on average."}, "notes": ["Whether the gap is direct is left open, since the calculated cell is nearly 4 copies of a smaller one, whose bands it folds together.", "The change that spin–orbit coupling makes to the gap is from HSE06 made self-consistent with it."], "structure": {"cell": {"a": 8.239}, "sites": [["Li", "2a", 0, 0, 0], ["Ba", "8c", 0.25, 0.25, 0.25], ["Sb", "6b", 0, 0.5, 0.5], ["O", "12d", 0.25, 0, 0.5], ["O", "12e", 0.269, 0, 0]], "relaxed_in": "r²SCAN", "starting_structure": "a calculated one from the Materials Project"}, "values": {"band_gap_eV": 3.51, "gap_type": null, "least_direct_gap_eV": null, "band_gap_with_spin_orbit_eV": 3.51}, "ground_state": {"method": "r²SCAN", "program": "dft", "energy_above_hull_meV_per_atom": 0, "band_gap_eV": 2.48, "band_gap_with_spin_orbit_eV": 2.48, "magnetic_order": "none"}, "run_times": {"this_property": ["HSE06 single point (20 atoms, 32 k-points): 15 s on 16 vCPUs (AMD EPYC).", "HSE06 single point with band energies (20 atoms, 3×3×3 k-mesh, bands at 1 k-point): 23 s on 16 vCPUs (AMD EPYC).", "HSE06+SOC single point with band energies (20 atoms, 3×3×3 k-mesh, bands at 1 k-point): 1.8 min on 32 vCPUs (AMD EPYC).", "Together these used 67 vCPU-minutes."]}}